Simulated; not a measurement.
{"formula": "Hf3N4", "space_group": "C2/m", "property": "point defect", "of": {"defect": "interstitial Li"}, "method": {"name": "r²SCAN supercell at one k-point, searched from several starting structures in PBEsol, corrected for its size, and set against HSE06's band edges", "program": "VASP 6.6.1, with our DFT code for the band edges and the permittivity, and pydefect 0.10.1 for the correction"}, "notes": ["Charges from +1 to −1 were calculated, in a supercell of 63 atoms whose images lie 9.6 Å apart. There, at one mean-value k-point, away from Γ, VASP relaxed eight defect structures with PBEsol, and then, with r²SCAN, the best at each charge that the defect held. A relaxation stops, often at its first step in the second functional, once it is predicted to gain under 4 meV more in the first or 8 meV in the second, and that gain is counted. One that runs out of steps may have up to 50 meV left. The size correction (after Kumagai and Oba) uses a static permittivity of 31 to 64 by axis.", "Only its likeliest places were calculated, so a lower one may have been missed. Only the nearest neighbours are listed, so longer bonds may be left out.", "The remaining notes are on the crystal's structure and ground state.", "The gap in r²SCAN is typically 20 to 30% too narrow, by our tests."], "values": {"host_band_gap_eV": 1.89, "stable_charges": [1, 0], "transition_levels": [{"charges": "+1/0", "above_valence_band_eV": 1.88, "below_conduction_band_eV": 0.0, "kind": "shallow donor"}], "formation_energy_with_fermi_level_at_valence_band_top_eV": {"+1": -1.69, "0": 0.2}, "formation_energy_with_fermi_level_in_mid_gap_eV": -0.74, "growth_for_these_energies": {"favours_the_defect": "most", "chemical_potentials_from_elements_at_0_K_eV": {"Li": -1.48}, "in_equilibrium_with": ["solid LiHf₄N₅ from Alexandria", "solid LiHf₂N₃ (structure by analogy)"]}}, "structure": {"cell": {"a": 10.579, "b": 3.201, "c": 5.631, "beta": 105.48}, "sites": [["Hf", "2a", 0, 0, 0], ["Hf", "4i", 0.2272, 0, 0.7262], ["N", "4i", 0.1547, 0, 0.3401], ["N", "4i", 0.3799, 0, 0.1098]], "relaxed_in": "r²SCAN", "starting_structure": "a calculated one from the Open Quantum Materials Database"}, "ground_state": {"method": "r²SCAN", "program": "our DFT code", "energy_above_hull_meV_per_atom": 0, "magnetic_order": "none"}, "notes_on_the_results": {"notes": ["Aligned by the mean electrostatic potential, HSE06's valence-band top lies 0.43 eV below r²SCAN's, and its conduction-band bottom 0.12 eV above r²SCAN's, whose gap is 1.33 eV with the supercell's settings. These values leave out spin–orbit coupling, which hardly changes the ground state's gap. Unless it is said below, a deep level stays put while those edges move, so its depth changes by that edge's shift.", "The level (+1/0) is shallow: no deeper state of its electron was found by a search that began in PBEsol, and a hydrogen-like model with a calculated band mass of 0.55 free-electron masses binds it by under 0.01 eV.", "At a charge of +1, it has 4 N at 2.12 to 2.49 Å.", "From its element at 0 K, whatever else that would form, it costs 1.48 eV less.", "N₂ is taken as no richer than at 1000 K and 1 bar, and all else is at 0 K. With the Fermi level less than 1.69 eV above the valence-band top its energy is below zero, so it would form until it had pushed the Fermi level back."], "on_the_method": {"known_error": "This sort of defect wasn't checked systematically, but donors' levels deeper than 0.1 eV were 0.4 eV from measured ones on average, and anion vacancies' 0.6 eV; formation energies were 0.5 eV off for Schottky and Frenkel pairs, nearly all in halides, and a like calculation of neutral oxygen vacancies was 0.8 eV off."}}, "run_times": {"this_property": ["Our DFT code, r²SCAN single point (7 atoms, 108 k-points): 7 s on 4 vCPUs (Intel Xeon).", "Our DFT code, HSE06 single point with band energies (7 atoms, 196 k-points, bands at 4 k-points): 2.3 min on 16 vCPUs (Intel Xeon).", "Our DFT code, r²SCAN single point with band energies (7 atoms, 225 k-points, bands at 4 k-points): 10 s on 4 vCPUs (Intel Xeon).", "Our DFT code, r²SCAN DFPT Γ-point phonons, permittivity and Born charges with their ground state (7 atoms, 240 k-points, further k-points of its own for the field's response): 59 s on 16 vCPUs (AMD EPYC).", "pydefect, finite-size charge corrections, 8 runs: 2 to 4 s each on 4 vCPUs (Intel Xeon), summing to 23 s.", "Its runs, timed or not, include those on the perfect crystal, and any on an element, but not those behind its hull of competing phases."]}}